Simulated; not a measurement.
{"formula": "K4YNp3S8", "space_group": "R-3m", "property": "relaxed structure and formation energy", "method": {"name": "r²SCAN+rVV10", "program": "dft", "known_error": "On compounds of Pa to Cm in our tests, with or without rVV10, it missed over 50 measured formation enthalpies by 0.07 to 0.08 eV per atom and 147 volumes by 2.2% on average."}, "notes": ["A learned potential took the relaxation's first steps, and DFT finished it. No distortion of lower symmetry was looked for, except any that an order of spins or orbitals brings, so the crystal may be unstable against one.", "The values with spin–orbit coupling rest on a further run, with no atom moved and the spins started along c. All the others leave it out. With Pa to Cm we haven't tested the coupling's effect on the formation energy against measurement, and it can differ much between functionals and between programs.", "The hull is built from a list of measured and predicted phases of these elements, in the same method. Most of those were relaxed by a learned potential and then loosely by DFT, which in a few left the potential's cell as it was.", "In our tests the cohesive energies of 22 transition metals missed by 0.4 eV per atom on average, and a compound carries its elements' errors in proportion.", "In our tests the cohesive energies of Th to Cm missed by up to 1 eV per atom.", "A label such as K1 counts that element's sites, in the structure's order.", "The formation energy is relative to bcc K, hcp Y (ferromagnetic in r²SCAN+rVV10, unlike the real metal; the moments lower that metal by about 40 meV per Y atom), α-Np and orthorhombic S₈.", "Our list of phases has no other structure of this formula, so none was compared.", "A partly filled 5f shell has several states in r²SCAN, and a calculation can end in one that is up to 0.1 eV per atom above the lowest, with another gap and another ranking of the magnetic orders.", "The moments on neptunium are the spins alone, without the orbital moment, which opposes the spin and is usually as large or larger. The real moments on neptunium, and their order, may be quite different, or they may vanish.", "Neptunium has no stable isotope, so this crystal is radioactive.", "Its two gaps alone don't show whether spin–orbit coupling has inverted the bands.", "With spin–orbit coupling a gap in r²SCAN+rVV10 is usually too narrow, unless the bands are inverted, so it needn't be nearer the real one than the gap without.", "r²SCAN+rVV10 can choose the wrong magnetic order, or give one to a crystal that really has none."], "caution": "Some of these results are doubtful; see the notes after them.", "values": {"formation_energy_eV_per_atom": -2.009, "energy_above_hull_meV_per_atom": 0, "cohesive_energy_eV_per_atom": 4.97, "band_gap_eV": 0.58, "density_g_per_cm3": 4.72, "volume_Å3_per_atom": 26.65, "magnetic_order": "ferromagnetic", "kind_of_order_is_decided_in_this_method": false, "net_moment_μB_per_formula_unit": 12.0, "formation_energy_with_spin_orbit_eV_per_atom": -1.973, "band_gap_with_spin_orbit_eV": 0.35, "dimensions_of_bonding": 3, "is_polar": false, "nearest_neighbours_Å": {"Y–S": 2.77, "Np–S": 2.81, "K–S": 3.18}, "neighbours": {"K1": "6 S at 3.22 Å [KS₆ octahedron, angles 81 to 99°]", "K2": "6 S (4 at 3.18 and 2 at 3.19 Å) [KS₆ octahedron, angles 79 to 101°]", "Y": "6 S at 2.77 Å [YS₆ octahedron, angles 86 to 94°]", "Np": "6 S (2 at 2.81 and 4 at 2.83 Å) [NpS₆ octahedron, angles 84 to 96°]", "S1": "3 Np at 2.81 Å and 3 K at 3.19 Å", "S2": "1 Y at 2.77 Å, 2 Np at 2.83 Å and 3 K (2 at 3.18 and 1 at 3.22 Å)"}, "lowest_mixture_of_other_formulas": [{"formula": "KNpS2", "space_group": "R-3m", "share_of_atoms": 0.75, "formation_energy_eV_per_atom": -1.941, "structure_is_from": "Alexandria"}, {"formula": "KYS2", "space_group": "R-3m", "share_of_atoms": 0.25, "formation_energy_eV_per_atom": -2.206, "structure_is_from": "the Materials Project"}], "energy_above_that_mixture_meV_per_atom": -2}, "structure": {"cell": {"a": 8.242, "c": 21.741}, "sites": [["K", "3a", 0, 0, 0], ["K", "9e", 0.5, 0, 0], ["Y", "3b", 0, 0, 0.5], ["Np", "9d", 0.5, 0, 0.5], ["S", "6c", 0, 0, 0.2358], ["S", "18h", 0.1637, 0.8363, 0.5688]], "relaxed_in": "r²SCAN+rVV10", "before_relaxation": {"source": "a calculated one from the Alexandria database", "space_group": "R-3m", "cell": {"a": 8.178, "c": 22.063}, "sites": [["K", "3a", 0, 0, 0], ["K", "9e", 0.5, 0, 0], ["Y", "3b", 0, 0, 0.5], ["Np", "9d", 0.5, 0, 0.5], ["S", "6c", 0, 0, 0.2327], ["S", "18h", 0.1661, 0.8339, 0.5674]]}}, "notes_on_the_results": {"notes": ["Through its 6 S, Y shares edges with 6 Np. Through its 6 S, Np shares edges with 2 Y and 4 Np. That count leaves out K.", "The magnetic order is undecided, since the lowest states are too close to rank with confidence.", "The gap depends on the order: in r²SCAN+rVV10 and on the same k-points, another state, with opposed spins and no net moment, has a gap that is 0.15 eV wider.", "Whether the band gap is direct is left open, since the calculated cell is nearly 4 copies of a smaller one, whose bands it folds together. r²SCAN puts the filled 5f levels of neptunium too high and the empty ones too low, so the real gap may be much wider than r²SCAN's.", "A run with spin–orbit coupling can settle in several states, so it was started both afresh and from the saved density of a run without the coupling. The start from the density gives the values with the coupling, since it ended 16 meV per Np atom below the fresh start, which had a gap of 0.25 eV. These starts can't rule out a still lower state. Each run that read the density was on the DFT code, and its time includes a repeat of the run that saved it."]}, "run_times": {"relaxation_and_ground_state": ["The learned potential PET-OMat, first guess at the structure, which DFT may not use (16 atoms): 8 s on 4 vCPUs (AMD EPYC).", "r²SCAN+rVV10 single point, 3 runs (16 atoms, spin-polarised): from 69 s (3×3×3 k-mesh, light settings) to 1.9 min (3×3×3 k-mesh) on 4 vCPUs (Intel Xeon), summing to 4.8 min.", "r²SCAN+rVV10 single point, 10 runs (spin-polarised): from 35 s (16 atoms, 4×4×4 k-mesh, light settings) to 5.0 min (32 atoms, 32 k-points, light settings) on 16 vCPUs (Intel Xeon), summing to 24 min.", "r²SCAN+rVV10 relaxation (16 atoms, 4×4×4 k-mesh, spin-polarised, 6 steps): 4.5 min on 16 vCPUs (Intel Xeon).", "r²SCAN+rVV10 single point with band energies, 3 runs (16 atoms, spin-polarised): from 44 s (3×3×3 k-mesh, bands at 10 k-points) to 1.7 min (98 k-points, bands at 50 k-points) on 16 vCPUs (Intel Xeon), summing to 4.0 min.", "r²SCAN+rVV10+SOC single point with band energies, 2 runs (16 atoms, 3×3×3 k-mesh): 8.0 min (bands at 10 k-points) and 10 min (with a search for the band edges over many further k-points) on 16 vCPUs.", "r²SCAN+rVV10+SOC single point with band energies, 2 runs (16 atoms, 3×3×3 k-mesh): 12 min (bands at 10 k-points) and 38 min (with a search for the band edges over many further k-points) on 4 vCPUs (Intel Xeon).", "Together these used 17 vCPU-hours."]}}